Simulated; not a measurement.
{"formula": "Ag5Br4F", "space_group": "R3m", "property": "band gap", "method": {"name": "HSE06, without phonons or spin–orbit coupling, but for the values that name the coupling", "program": "dft", "known_error": "In our tests on 80 compounds of Cu or Ag, HSE06 missed the measured gap by 0.35 eV on average, and was usually too narrow."}, "notes": ["Coordinates of k are in the reciprocal axes of the conventional cell."], "caution": "The crystal's structure or ground state is in some doubt; see the notes after the results.", "structure": {"cell": {"a": 4.204, "c": 51.926}, "sites": [["Ag", "3a", 0, 0, 0], ["Ag", "3a", 0, 0, 0.1873], ["Ag", "3a", 0, 0, 0.3753], ["Ag", "3a", 0, 0, 0.5934], ["Ag", "3a", 0, 0, 0.7812], ["Br", "3a", 0, 0, 0.1362], ["Br", "3a", 0, 0, 0.5423], ["Br", "3a", 0, 0, 0.7302], ["Br", "3a", 0, 0, 0.948], ["F", "3a", 0, 0, 0.3325]], "relaxed_in": "r²SCAN+rVV10", "starting_structure": "a calculated one from the Alexandria database"}, "values": {"band_gap_eV": 1.25, "gap_type": "direct", "valence_top_at": "Γ", "conduction_bottom_at": "Γ", "least_direct_gap_eV": 1.25, "band_gap_with_spin_orbit_eV": 1.17}, "ground_state": {"method": "r²SCAN+rVV10", "program": "dft", "energy_above_hull_meV_per_atom": 115, "band_gap_eV": 0.43, "magnetic_order": "none"}, "notes_on_the_results": {"notes": ["The valence bands are as high at the zone-boundary point k = (0, 0, 1.5), to within 0.01 eV.", "The gap with spin–orbit coupling is HSE06's, less the 0.08 eV that the coupling takes from the gap in r²SCAN on this structure.", "The remaining notes are on the crystal's structure and ground state.", "The crystal's relaxation moved far from the starting structure."]}, "run_times": {"this_property": ["HSE06 single point with band energies (10 atoms, 64 k-points, bands at 1 k-point): 34 s on 16 vCPUs (Intel Xeon).", "r²SCAN single point, 2 runs (10 atoms): 7 s (49 k-points) and 18 s (196 k-points) on 4 vCPUs (Intel Xeon).", "r²SCAN single point with band energies, 2 runs (10 atoms, 121 k-points): 18 s (bands at 6 k-points) and 39 s (bands at 60 k-points) on 4 vCPUs (Intel Xeon).", "r²SCAN+SOC single point with band energies (10 atoms, 64 k-points, with a search for the band edges over many further k-points): 39 s on 16 vCPUs (Intel Xeon).", "Together these used 25 vCPU-minutes.", "Of these, the runs added for a study of the band edges with spin–orbit coupling (methods run: r²SCAN, r²SCAN+SOC) used 16 vCPU-minutes.", "A calculation may also rest on runs that weren't added for it."]}}